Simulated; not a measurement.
{"formula": "ZrNbGeC", "space_group": "P-3m1", "property": "electric field gradients and quadrupole couplings", "method": {"name": "r²SCAN", "program": "dft", "known_error": "In our tests on 74 crystals, 83 quadrupole couplings of various elements lay typically 10% from the measured ones, and within 25% four times in five, though small ones can be far off."}, "notes": ["The gradients are for atoms at rest. Vzz is the tensor's principal value of largest size. A coupling is the size of eQVzz/h, for the isotope's tabulated quadrupole moment Q (Stone, IAEA, INDC(NDS)-0833, 2021). A site's number counts its element's sites in the structure's order."], "caution": "Some of these results are doubtful; see the notes after them.", "values": {"sites": {"Zr": {"Vzz_1e21_V_per_m2": 1.77, "asymmetry": 0.0, "isotope": "91Zr", "quadrupole_coupling_size_MHz": 7.54, "highest_NQR_line_MHz": 2.26}, "Nb": {"Vzz_1e21_V_per_m2": -1.93, "asymmetry": 0.0, "Vzz_axis": "along c", "isotope": "93Nb", "quadrupole_coupling_size_MHz": 15.0, "highest_NQR_line_MHz": 2.49}, "Ge": {"Vzz_1e21_V_per_m2": -18.2, "asymmetry": 0.0, "isotope": "73Ge", "quadrupole_coupling_size_MHz": 86.2, "highest_NQR_line_MHz": 14.4}, "C1": {"Vzz_1e21_V_per_m2": 0.17, "asymmetry": 0.0}, "C2": {"Vzz_1e21_V_per_m2": -0.11, "asymmetry": 0.0}}}, "structure": {"cell": {"a": 3.297, "c": 13.109}, "sites": [["Zr", "2d", "1/3", "2/3", 0.0985], ["Nb", "2d", "1/3", "2/3", 0.4129], ["Ge", "2d", "1/3", "2/3", 0.7389], ["C", "1a", 0, 0, 0], ["C", "1b", 0, 0, 0.5]], "relaxed_in": "r²SCAN", "starting_structure": "a calculated one from the Open Quantum Materials Database"}, "ground_state": {"method": "r²SCAN", "program": "dft", "energy_above_hull_meV_per_atom": 53, "magnetic_order": "none"}, "notes_on_the_results": {"notes": ["By Löwdin's projections, Nb's d orbitals hold 4.15 electrons, and dxy + dx²−y² − (dxz + dyz)/2 − dz² is −0.10, with z along the axis of Vzz. These counts move charge from anions to cations, so they compare only between sites with like neighbours, and to about 0.03 electron. A positive imbalance makes Vzz more positive, but uneven p orbitals, which aren't counted, often outweigh it.", "At Zr, Ge, C1 and C2, a coarser mesh of k-points may change the gradient by up to a quarter, or by 0.04 × 10²¹ V/m² where it is small."]}, "run_times": {"this_property": ["r²SCAN single point with electric field gradients, 2 runs (8 atoms): 8 s (1,805 k-points) and 15 s (4,375 k-points) on 16 vCPUs (AMD EPYC).", "r²SCAN single point (8 atoms, 900 k-points): 17 s on 4 vCPUs (AMD EPYC).", "Together these used 7.3 vCPU-minutes."]}}